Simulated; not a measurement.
{"title": "On fluorinated bixbyite Y₂O₃(111), with 3.1 F per nm², one Y atom takes 2 H in exchange for the surface's halide", "sort": "ligand exchange", "process": "A model of a step in thermal atomic layer etching. Materials and reagents are varied systematically, so this pair needn't be a known or workable etch.", "surface": "fluorinated bixbyite Y₂O₃(111), with 3.1 F per nm². The reacting atom is one of the top Y atoms, chosen for its bonds to F. It starts with 3 O and 3 F as neighbours, of which no F is terminal.", "notation": "Each energy is that of its equation's right side less the left, so it's negative where energy is released. What isn't in square brackets is a gas.", "series": [{"series": "On fluorides and fluorinated surfaces, a metal atom takes 2 H in exchange for the surface's halide", "what_changes": "the surface", "here": "fluorinated bixbyite Y₂O₃(111), with 3.1 F per nm²"}, {"series": "On fluorinated bixbyite Y₂O₃(111), with 3.1 F per nm², one Y atom takes 2 of an anionic ligand in exchange for the surface's halide", "what_changes": "the ligand", "here": "H"}, {"series": "On fluorinated bixbyite Y₂O₃(111), with 3.1 F per nm², one Y atom takes one H after another", "what_changes": "their number", "here": 2}], "method": {"slab": "The slab was cut from the bulk crystal, with 3 trilayers, of which the lowest is held. Some of the top layer's O were each exchanged for two F, at places that were sought with the learned potential PET-MAD and ranked in r²SCAN+rVV10. Its back has the same ending, which is held too. For this record DFT relaxed all but the 43 held atoms of the slab's 126 (Y₄₈O₆₆F₁₂), in a periodic cell of 14.97 by 14.97 Å at 120° (1.94 nm²) that is 27.5 Å high.", "dft": "Plane-wave PAW DFT in our DFT code, with a cutoff of 570 eV (around which the plane waves fade out), the Γ point alone, Gaussian smearing of 0.02 eV and a dipole correction. Each gas is one molecule in a box, at the same cutoff. Structures were converged on r²SCAN+rVV10's own forces, to 0.03 eV/Å unless a doubt says otherwise, by our optimiser, in which a learned potential only chooses the next point. Each energy is then a single point with a search for lower electronic states, magnetic ones included. The values in HSE06-D3(BJ), rev-vdW-DF2, RPBE and ωB97M-V are such single points on r²SCAN+rVV10's structures, and not those methods' own minima or saddles. RPBE has no dispersion term, so can put a state that dispersion binds, as it does a large adsorbed molecule, far too high.", "search": "Each changed surface was searched with the potential PET-MAD-S 1.6, learned from r²SCAN without spin, with D3(BJ) added, in 144 to 528 relaxations from random starts, short hot dynamics, ligands placed anew and hops of anions. Only forms in which every ligand is whole and bonded to the reacting atom, and no other metal atom has moved by over 1.6 Å, were counted. Those counts include a deeper search, from new starts and with more moves of anions, for the surface with 2 H on its Y atom and 2 F fewer and the surface without its Y atom and 3 F. The vacancy was also searched without the limit on moves, which found nothing over 0.1 eV below the given form. More starts were then made from these states' forms and their relatives' (with other ligands, or more or fewer, on this slab or a like one), and most were first relaxed and ranked with a second learned potential. Such a start led DFT to the given form of [the surface without its Y atom and 3 F]. This record's counts and times leave out that ranking, and the starts that weren't kept. Molecules' shapes and spins were searched with the learned potential OrbMol-v2. DFT relaxed the lowest one or few of each, and its own lowest is given. A lower form may exist."}, "known_errors": ["This sort missed our check against the temperatures at which chlorosilanes and TiCl₄ begin to etch fluoride powders, which tests only an order. Over 17 cases, the energy of an atom's whole removal from one flat face in r²SCAN+rVV10 put 28 of 38 like pairs (74%) in the measured order, where the mark was 75% and chance gives 50%. Those cases rest on seven slabs, and no other ligand or sort of surface was tested.", "A search with twice the effort and another seed led DFT to a form of one of the changed surfaces over 0.1 eV lower in 11 of 46 repeated cases (by up to 1.33 eV). Those repeats were made without any deeper search. On halides, slabs with 1.5 to 2.1 times the atoms changed 12 cases' energies by 0.076 eV on average (2.1% of their mean size), and by at most 0.22. VASP, on the same structures and where it found the same total moments, changed 26 cases' energies by 0.035 eV on average (1.3% of their mean size), and by at most 0.18. A finer k-mesh changed 24 cases' energies by 0.007 eV on average (0.2% of their mean size), and by at most 0.08.", "With two or more ligands on the atom, one search alone can miss a far lower form. ", "Molecules and crystals passed our check of the changes between like cases, against measured or tabulated enthalpies, which include the vibrations that these energies lack. r²SCAN+rVV10's mean errors, with their shares of the enthalpies' mean size, were 0.17 eV (5%) for 19 sublimations of halides, 0.10 eV (9%) for 13 gaseous dimers and adducts, 0.31 eV (33%) for 9 gas reactions that each exchange two to four F for Cl (half of it from InF₃ alone) and 0.33 eV (35%) for 4 reactions that form gaseous acetylacetonates. In the first two groups its values mostly lie above the enthalpies. On r²SCAN+rVV10's structures the four shares were 4, 8, 50 and 52% in HSE06-D3(BJ); 11, 10, 39 and 46% in rev-vdW-DF2; 43, 42, 41 and 53% in RPBE; 4, 5, 35 and 24% in ωB97M-V.", "Energies are electronic ones, extrapolated to no smearing, with no zero-point, thermal or entropy terms and no spin–orbit coupling. They hold for this slab and coverage, and the slab's size wasn't varied for this case.", "These are differences between minima. No barrier was calculated, nor any decomposition of the ligands, and each gas is the one written molecule, though some would condense or form larger ones."], "values": [{"quantity": "energy to take up the last ligand from its acid", "definition": "[the surface with 1 H on its Y atom and 1 F fewer] + H₂ → [the surface with 2 H on its Y atom and 2 F fewer] + HF", "eV": {"r²SCAN+rVV10": 2.48, "HSE06-D3(BJ)": 2.24, "rev-vdW-DF2": 2.37, "RPBE": 2.18, "ωB97M-V": 2.38}, "agreement": "The 4 methods with dispersion agree on the sign, and span 0.24 eV, or 10% of r²SCAN+rVV10's value. RPBE, without dispersion, has the same sign as r²SCAN+rVV10."}, {"quantity": "energy for the atom to leave with its ligands", "definition": "[the surface with 2 H on its Y atom and 2 F fewer] → [the surface without its Y atom and 3 F] + YH₂F", "eV": {"r²SCAN+rVV10": 8.5, "HSE06-D3(BJ)": 8.38, "rev-vdW-DF2": 7.74, "RPBE": 6.12, "ωB97M-V": 8.74}, "agreement": "The 4 methods with dispersion agree on the sign, and span 1.00 eV, or 12% of r²SCAN+rVV10's value. RPBE, without dispersion, has the same sign as r²SCAN+rVV10."}, {"quantity": "energy for the atom to leave as its plain halide", "definition": "[the starting surface] → [the surface without its Y atom and 3 F] + YF₃", "eV": {"r²SCAN+rVV10": 8.57, "HSE06-D3(BJ)": 8.31, "rev-vdW-DF2": 7.67, "RPBE": 5.84, "ωB97M-V": 8.84}, "agreement": "The 4 methods with dispersion agree on the sign, and span 1.17 eV, or 14% of r²SCAN+rVV10's value. RPBE, without dispersion, has the same sign as r²SCAN+rVV10."}, {"quantity": "energy of the whole removal from this site", "definition": "[the starting surface] + 2 H₂ → [the surface without its Y atom and 3 F] + YH₂F + 2 HF", "eV": {"r²SCAN+rVV10": 13.46, "HSE06-D3(BJ)": 12.87, "rev-vdW-DF2": 12.49, "RPBE": 10.49, "ωB97M-V": 13.5}, "agreement": "The 4 methods with dispersion agree on the sign, and span 1.01 eV, or 8% of r²SCAN+rVV10's value. RPBE, without dispersion, has the same sign as r²SCAN+rVV10."}, {"quantity": "energy to take up the last ligand from another reagent", "definition": "[the surface with 1 H on its Y atom and 1 F fewer] + SiH₄ → [the surface with 2 H on its Y atom and 2 F fewer] + SiH₃F", "eV": {"r²SCAN+rVV10": 1.32, "HSE06-D3(BJ)": 1.24, "rev-vdW-DF2": 1.27, "RPBE": 1.21, "ωB97M-V": 1.28}, "agreement": "The 4 methods with dispersion agree on the sign, and span 0.08 eV, or 6% of r²SCAN+rVV10's value. RPBE, without dispersion, has the same sign as r²SCAN+rVV10."}, {"quantity": "energy of the whole removal from this site by that reagent", "definition": "[the starting surface] + 2 SiH₄ → [the surface without its Y atom and 3 F] + YH₂F + 2 SiH₃F", "eV": {"r²SCAN+rVV10": 11.14, "HSE06-D3(BJ)": 10.87, "rev-vdW-DF2": 10.29, "RPBE": 8.54, "ωB97M-V": 11.3}, "agreement": "The 4 methods with dispersion agree on the sign, and span 1.01 eV, or 9% of r²SCAN+rVV10's value. RPBE, without dispersion, has the same sign as r²SCAN+rVV10."}], "notes": ["In the search for the surface with 2 H on its Y atom and 2 F fewer, the learned potential met a form 0.11 eV below its own lowest, in which a ligand broke up or bonded to another atom than a metal's, and which DFT didn't calculate. That potential is unreliable where electrons pass to such a metal: it put a hydride on ZrF₄ 2.2 eV lower with its H moved to an F, which in r²SCAN+rVV10 is 2.7 eV higher.", "With 2 H, a form with a ligand on a neighbouring atom may lie lower."], "states": {"about": "All of these are r²SCAN+rVV10's, unless a key names another method. An atom's number is its place in the cell, and a bonded neighbour is any atom within about 1.3 times the sum of the covalent radii. A slab's gap and edges are those of the whole thin slab at its k-points, surface states and underside included, so they aren't the material's own. Where a molecule has no bound empty level, its LUMO is a state of its box. The dipole is the whole cell's, and is positive where its positive end is on top. Numbers differ from state to state. Positions are those of the reacting atom, its ligands and their bonded neighbours, or of the atoms around a vacancy, with the vacuum along +z.", "each": [{"state": "the starting surface", "formula": "Y₄₈O₆₆F₁₂", "bonded_neighbours_Å": {"Y102": "O86 2.19, O85 2.19, O84 2.19, F121 2.33, F123 2.33, F122 2.33"}, "bonds_that_tie_it_to_the_surface_Å": {"Y102": [2.19, 2.19, 2.19, 2.33, 2.33, 2.33]}, "bader_charges_e": {"Y102": 2.26}, "gap_eV": {"r²SCAN+rVV10": 4.25, "HSE06-D3(BJ)": 5.17}, "band_edges_from_the_vacuum_eV": {"r²SCAN+rVV10": {"highest_filled": -6.06, "lowest_empty": -1.8}, "HSE06-D3(BJ)": {"highest_filled": -6.75, "lowest_empty": -1.59}}, "dipole_e_Å": 0.07, "positions_Å": "O84 9.13 14.06 12.33; O85 7.61 10.98 12.33; O86 5.71 13.84 12.33; Y102 7.48 12.96 13.26; F121 7.43 14.99 14.40; F122 9.27 11.99 14.40; F123 5.75 11.90 14.40"}, {"state": "the surface with 1 H on its Y atom and 1 F fewer", "formula": "Y₄₈HO₆₆F₁₁", "other_starts_relaxed_by_dft_lie_higher_by_eV": [0.15], "bonded_neighbours_Å": {"Y102": "O86 2.18, O85 2.18, O84 2.19, F122 2.33, F121 2.34, H126 2.34"}, "bonds_that_tie_it_to_the_surface_Å": {"Y102": [2.18, 2.18, 2.19, 2.33, 2.34]}, "ligands'_bonds_to_metal_atoms_Å": ["H: H126–Y99 2.37, H126–Y102 2.34, H126–Y109 2.45"], "rise_from_its_starting_place_Å": -0.01, "bader_charges_e": {"Y102": 2.21, "H126": -0.74}, "gap_eV": {"r²SCAN+rVV10": 4.28, "HSE06-D3(BJ)": 5.19}, "dipole_e_Å": 0.04}, {"state": "the surface with 2 H on its Y atom and 2 F fewer", "formula": "Y₄₈H₂O₆₆F₁₀", "other_starts_relaxed_by_dft_lie_higher_by_eV": [0.13, 0.33], "bonded_neighbours_Å": {"Y102": "O85 2.18, O86 2.18, O84 2.18, F121 2.34, H126 2.34, H125 2.34"}, "bonds_that_tie_it_to_the_surface_Å": {"Y102": [2.18, 2.18, 2.18, 2.34]}, "ligands'_bonds_to_metal_atoms_Å": ["H: H125–Y99 2.36, H125–Y102 2.34, H125–Y109 2.45", "H: H126–Y100 2.36, H126–Y102 2.34, H126–Y110 2.45"], "rise_from_its_starting_place_Å": -0.02, "bader_charges_e": {"Y102": 2.17, "H125": -0.74, "H126": -0.74, "sum over the ligands": -1.48}, "gap_eV": {"r²SCAN+rVV10": 4.3, "HSE06-D3(BJ)": 5.21}, "band_edges_from_the_vacuum_eV": {"r²SCAN+rVV10": {"highest_filled": -6.1, "lowest_empty": -1.8}, "HSE06-D3(BJ)": {"highest_filled": -6.79, "lowest_empty": -1.57}}, "dipole_e_Å": 0.02, "positions_Å": "O84 9.14 14.06 12.33; O85 7.62 10.99 12.34; O86 5.70 13.83 12.33; Y99 5.62 9.84 13.20; Y100 11.11 12.91 13.19; Y102 7.48 12.97 13.24; Y109 3.81 13.11 13.55; Y110 9.18 9.71 13.55; F121 7.43 15.00 14.39; H125 5.76 11.88 14.39; H126 9.28 12.01 14.39"}, {"state": "H₂", "formula": "H₂", "bonded_neighbours_Å": {"H1": "H2 0.74"}, "bader_charges_e": {"H1": 0.0, "H2": 0.0}}, {"state": "HF", "formula": "HF", "bonded_neighbours_Å": {"H1": "F2 0.92"}, "bader_charges_e": {"H1": 0.72, "F2": -0.72}}, {"state": "the surface without its Y atom and 3 F", "formula": "Y₄₇O₆₆F₉", "other_starts_relaxed_by_dft_lie_higher_by_eV": [0.17, 0.38, 0.61], "bonded_neighbours_Å": {"O85": "Y109 2.07, Y61 2.15, Y99 2.30", "O84": "Y110 2.07, Y59 2.15, Y100 2.30", "O86": "Y108 2.07, Y60 2.15, Y101 2.31", "F121": "Y109 2.23, Y100 2.24", "F122": "Y108 2.23, Y99 2.24", "F120": "Y110 2.23, Y101 2.24", "Y110": "O84 2.07, O117 2.23, O88 2.24, O92 2.28, F120 2.23", "Y108": "O86 2.07, O119 2.23, O89 2.23, O90 2.28, F122 2.23"}, "gap_eV": {"r²SCAN+rVV10": 3.64, "HSE06-D3(BJ)": 4.48}, "dipole_e_Å": 0.29, "positions_Å": "O84 9.35 14.15 12.23; O85 7.58 10.74 12.23; O86 5.52 13.98 12.23; Y108 4.05 13.18 13.46; Y110 9.39 15.81 13.46; F120 7.50 15.48 14.60; F121 9.66 11.68 14.60; F122 5.29 11.71 14.60"}, {"state": "YH₂F", "formula": "YH₂F", "bonded_neighbours_Å": {"Y1": "F4 1.96, H3 1.98, H2 1.98"}, "bader_charges_e": {"Y1": 2.1, "H2": -0.68, "H3": -0.68, "F4": -0.75}, "homo_lumo_gap_eV": {"r²SCAN+rVV10": 3.65, "HSE06-D3(BJ)": 4.12}, "positions_Å": "Y1 8.48 7.79 8.35; H2 8.76 6.51 6.86; H3 6.63 7.93 9.03; F4 9.36 9.52 8.09"}, {"state": "YF₃", "formula": "YF₃", "bonded_neighbours_Å": {"Y1": "F2 1.99, F4 1.99, F3 1.99"}, "bader_charges_e": {"Y1": 2.32, "F4": -0.77}}, {"state": "SiH₄", "formula": "SiH₄", "bonded_neighbours_Å": {"Si1": "H2 1.48, H4 1.48, H3 1.48, H5 1.48"}, "bader_charges_e": {"Si1": 2.77, "H5": -0.69}}, {"state": "SiH₃F", "formula": "SiH₃F", "bonded_neighbours_Å": {"Si1": "H3 1.48, H2 1.48, H4 1.48, F5 1.60"}, "bader_charges_e": {"Si1": 2.96, "H4": -0.7, "F5": -0.87}}]}, "run_times": ["r²SCAN+rVV10 relaxation in our DFT code, with the learned potential PET-MAD choosing the steps, 12 runs (122 to 126 atoms): 54 to 151 s each on 16 vCPUs (AMD EPYC, AMD EPYC 9755, Intel Xeon).", "r²SCAN+rVV10 single point in our DFT code, with a search for lower electronic states, 12 runs (122 to 126 atoms): 121 to 297 s each on 16 vCPUs (AMD EPYC, AMD EPYC 9755, Intel Xeon).", "search for low forms with the learned potential PET-MAD and D3(BJ), 7 runs (122 to 126 atoms): 990 to 2,881 s each on 16 vCPUs (AMD EPYC, Intel Xeon).", "search for low forms with the learned potential PET-MAD and D3(BJ) (126 atoms): 2,419 s on 32 vCPUs (AMD EPYC).", "rev-vdW-DF2 single point in our DFT code, with a search for lower electronic states, 4 runs (122 to 126 atoms): 57 to 161 s each on 16 vCPUs (AMD EPYC, AMD EPYC 9755, Intel Xeon).", "RPBE single point in our DFT code, with a search for lower electronic states, 4 runs (122 to 126 atoms): 86 to 110 s each on 16 vCPUs (AMD EPYC 9755, Intel Xeon).", "HSE06-D3(BJ) single point in our DFT code, with a search for lower electronic states (126 atoms): 28 s on one H200.", "ωB97M-V single point in our DFT code, with a search for lower electronic states (126 atoms): 46 s on one H200.", "HSE06-D3(BJ) single point in our DFT code, with a search for lower electronic states, 2 runs (126 atoms): 732 to 758 s each on 16 vCPUs (Intel Xeon 6975P-C).", "a run of our DFT code that needed more memory, 2 runs (126 atoms): 1,178 to 1,272 s each on 16 vCPUs (AMD EPYC 9755, Intel Xeon 6975P-C).", "ωB97M-V single point in our DFT code, with a search for lower electronic states, 3 runs (122 to 126 atoms): 57 to 58 s each on one H100.", "search for a molecule's low forms with the learned potential OrbMol-v2, 6 runs (2 to 5 atoms): 12 to 16 s each on 8 vCPUs (AMD EPYC, Intel Xeon).", "r²SCAN+rVV10 relaxation of a molecule in our DFT code, with the learned potential OrbMol-v2 choosing the steps, 6 runs (2 to 5 atoms): 10 to 51 s each on 16 vCPUs (AMD EPYC, Intel Xeon).", "r²SCAN+rVV10 single point of a molecule in our DFT code, with a search for lower electronic states, 6 runs (2 to 5 atoms): 32 to 162 s each on 8 vCPUs (AMD EPYC, Intel Xeon).", "rev-vdW-DF2 single point of a molecule in our DFT code, with a search for lower electronic states, 6 runs (2 to 5 atoms): 16 to 47 s each on 8 vCPUs (AMD EPYC).", "RPBE single point of a molecule in our DFT code, with a search for lower electronic states, 6 runs (2 to 5 atoms): 8 to 28 s each on 8 vCPUs (AMD EPYC).", "HSE06-D3(BJ) single point of a molecule in our DFT code, with a search for lower electronic states, 6 runs (2 to 5 atoms): 19 to 58 s each on 8 vCPUs (AMD EPYC).", "ωB97M-V single point of a molecule in our DFT code, with a search for lower electronic states, 6 runs (2 to 5 atoms): 66 to 215 s each on 8 vCPUs (AMD EPYC).", "HSE06-D3(BJ) single point in our DFT code, with a search for lower electronic states (122 atoms): 22 s on one H100."]}